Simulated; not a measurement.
{"material": "amorphous C₅₉H₃₂Si₉ at 2.151 g/cm³", "nominal_atomic_percent": {"C": 59.0, "H": 32.0, "Si": 9.0}, "how_its_cells_were_made": "Learned potentials (NEPs) cooled 6 melts of about 131 atoms (starting temperature 4000 K) at 8.8 to 140 K/ps, at the stated density. Of several coolings of each, the amorphous one of lowest energy was annealed by the learned potential PET-MAD. The amorphous ones were 6 from NEP89. VASP, in r²SCAN+rVV10 without spin, then relaxed each glass's atoms at 0 K. Springs hindered gas molecules from forming while it was hot. The density is an input. So fast a quench leaves far more dangling bonds than a real film has, and the composition may really crystallise or unmix.", "remarks": ["Some of these results are doubtful; see the notes after them."], "cell": "Number 1 of 6. One cell's values scatter about the glass's.", "atoms_in_the_cell": {"C": 77, "H": 42, "Si": 12}, "structure": {"method": "A learned potential's quench, last relaxed in r²SCAN+rVV10 by our DFT code.", "cubic_cell_side_angstrom": 10.023, "positions_angstrom": {"C": [[2.45, 2.67, 5.95], [7.17, 0.16, 1.23], [2.69, 6.48, 8.15], [4.39, 3.63, 7.27], [3.18, 3.92, 6.39], [2.83, 8.11, 7.96], [5.25, 1.22, 4.74], [5.57, 3.06, 6.41], [1.29, 5.97, 8.43], [4.2, 1.25, 1.14], [3.73, 5.86, 9.09], [7.32, 6.25, 5.43], [6.78, 9.85, 6.0], [1.85, 2.23, 1.47], [6.4, 4.39, 3.66], [2.74, 5.12, 5.93], [5.01, 6.36, 2.47], [2.11, 3.95, 3.85], [7.11, 9.54, 2.55], [5.25, 7.32, 5.61], [2.55, 0.13, 9.97], [3.97, 2.7, 8.41], [4.57, 3.13, 2.69], [1.23, 2.35, 6.84], [3.77, 9.51, 9.74], [3.19, 6.36, 6.65], [0.47, 0.2, 2.07], [4.68, 6.44, 6.63], [0.77, 8.79, 6.99], [1.61, 8.99, 8.13], [1.55, 1.54, 3.88], [6.5, 6.11, 8.87], [7.79, 0.86, 6.42], [8.59, 7.95, 1.15], [5.36, 2.55, 5.01], [9.4, 7.36, 5.13], [8.98, 0.59, 8.64], [0.07, 0.29, 9.55], [2.1, 5.19, 4.63], [8.8, 8.48, 5.74], [6.2, 0.15, 0.3], [9.51, 9.23, 6.68], [6.61, 7.44, 5.56], [8.56, 6.23, 4.9], [0.1, 3.25, 6.51], [0.8, 7.28, 5.06], [8.3, 1.04, 0.85], [4.09, 8.57, 8.7], [4.77, 9.92, 0.7], [2.06, 2.75, 4.5], [8.29, 2.77, 3.69], [5.29, 7.49, 1.43], [0.8, 6.41, 9.82], [8.01, 1.43, 9.39], [5.62, 9.45, 2.97], [4.76, 8.86, 1.86], [7.8, 4.03, 3.97], [1.38, 9.82, 9.19], [2.82, 7.85, 6.42], [8.86, 5.06, 4.06], [6.5, 1.11, 9.21], [1.32, 1.35, 2.57], [7.98, 8.23, 2.53], [1.45, 6.3, 4.16], [1.43, 8.0, 6.05], [4.6, 1.68, 2.48], [2.78, 1.25, 0.81], [7.35, 8.66, 5.66], [9.09, 3.59, 7.28], [7.82, 6.84, 8.45], [5.13, 0.79, 3.38], [1.16, 6.56, 2.71], [5.31, 0.18, 5.85], [5.38, 3.47, 3.89], [8.81, 0.26, 7.33], [6.16, 5.35, 2.56], [9.71, 0.53, 0.83]], "H": [[4.87, 9.02, 8.06], [1.11, 9.36, 1.87], [4.96, 0.68, 6.76], [9.84, 4.61, 4.2], [5.97, 2.28, 7.04], [6.36, 3.81, 6.34], [6.28, 0.69, 8.23], [8.28, 6.39, 7.58], [7.67, 7.91, 8.22], [3.64, 1.71, 8.06], [1.15, 7.44, 10.01], [1.31, 4.88, 8.36], [7.4, 1.76, 6.83], [0.21, 7.08, 2.63], [0.94, 1.32, 6.62], [3.08, 3.13, 8.9], [9.32, 2.6, 4.02], [4.06, 5.86, 2.25], [7.57, 0.19, 3.28], [8.33, 1.18, 5.51], [7.09, 5.82, 2.26], [8.06, 8.56, 0.42], [0.6, 6.29, 7.65], [3.13, 1.81, 6.03], [7.41, 7.42, 2.96], [8.37, 4.27, 6.82], [9.82, 9.93, 2.88], [6.37, 7.59, 1.39], [8.94, 5.42, 3.02], [4.87, 6.81, 3.46], [4.9, 7.19, 7.42], [1.9, 7.32, 2.39], [3.33, 5.15, 9.8], [5.61, 8.75, 3.8], [1.19, 0.77, 4.57], [6.73, 5.35, 5.47], [0.14, 3.65, 5.51], [1.46, 2.37, 7.9], [8.79, 8.38, 3.23], [9.59, 8.38, 1.15], [3.72, 8.79, 2.21], [3.41, 9.06, 4.13]], "Si": [[6.05, 3.74, 1.42], [1.29, 5.33, 1.27], [4.12, 8.74, 5.38], [8.75, 3.2, 9.04], [2.79, 3.75, 2.15], [7.38, 4.81, 9.92], [5.0, 7.05, 9.67], [5.09, 5.24, 7.93], [0.25, 3.28, 0.87], [5.21, 2.39, 9.77], [8.92, 6.51, 0.01], [8.1, 2.61, 1.89]]}}, "density": {"method": "It's an input.", "g_per_cm3": 2.15}, "pressure": {"method": "The static pressure at that density, in r²SCAN+rVV10 by our DFT code.", "known_error": "It was within 1.5 GPa of VASP's in 19 films. It depends on the quench, and isn't a prediction of a deposited film's stress.", "gpa": 5.9}, "thermal_conductivity": {"method": "Calculated by the harmonic theory of Allen and Feldman, in r²SCAN+rVV10 without spin, by our plane-wave PAW DFT code. That relaxed the cell's atoms again at its volume, to 0.003 eV/Å, and found its force constants by perturbation theory, at 500 eV and the k-point (¼, ¼, ¼). They were interpolated to 4×4×4 wavevectors. The long-ranged forces of the Born charges are left out in this cell, where the filled and empty levels at that k-point, which may be a defect's, lie within 0.5 eV, and the levels there are smeared by 0.05 eV. A mode's diffusivity sums its couplings to the others by the heat flux, and we gave that sum's delta function a Gaussian's standard deviation of 2.3 meV, which is four spacings of the lower half of the modes. The modes have Bose–Einstein statistics, and the structure is frozen at every temperature. Anharmonicity, the long free paths of sound waves, any electrons' heat and a film's interfaces are left out.", "known_error": "It failed its check, and can read far too low. For 17 films of silicon nitride, silicon and carbon at room temperature, it gave a median 0.7 of the measured value, and 0.4 to 1.0 for eight in ten. It told them apart no better than one constant does. Hydrogenated silicon came out at a third of the measured value, and a bulk diamond-like carbon at under a tenth. Three carbon films read 0.8 to 1.5 at room temperature, and 0.4 to 0.9 at 100 K.", "cautions": ["Some of these results are doubtful; see the notes after them."], "at_300_k_w_per_m_k": 1.04, "along_x_y_and_z_at_300_k_w_per_m_k": [1.21, 0.946, 0.964], "by_temperature_w_per_m_k": {"100 K": 0.375, "150 K": 0.595, "200 K": 0.777, "250 K": 0.924, "300 K": 1.04, "400 K": 1.21, "500 K": 1.32, "600 K": 1.39}, "notes_on_the_results": {"cautions": ["In this cell, halving or doubling the Gaussian changes the value at 100 K by 16%."]}}, "notes_on_the_results": {"remarks": ["The cells together hold free molecules, which a real film might lose: 1 C2H6."]}, "run_times": ["r²SCAN+rVV10 relaxation, perturbation theory and Allen–Feldman sums in our DFT code (131 atoms): 535 s on 16 vCPUs (AMD EPYC)."]}